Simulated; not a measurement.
{"formula": "Ba2CdSbP", "space_group": "P2_1/m", "property": "Bader charges", "method": {"name": "r²SCAN+rVV10, with Bader's analysis of the density", "program": "our DFT code", "known_error": "In our tests on over 100 crystals, our DFT code's and VASP's mean charges of an element differed by 0.01 e in the median, and by about 0.3 e at most, in perchlorates, where our DFT code's match a calculation with all the electrons."}, "notes": ["A Bader charge is not an oxidation state: in a salt it's usually smaller, and in an alloy it also counts how the atoms share the space.", "Our own script averages the atoms' charges, and gives any maximum of the density on a bond between two like atoms of a non-metal or metalloid to those atoms.", "The values leave out spin–orbit coupling.", "The remaining notes are on the crystal's structure and ground state.", "Without spin–orbit coupling, a narrow gap in r²SCAN+rVV10 of a compound of Sb, Te, Hg or Tl can be too wide as well as too narrow."], "values": {"mean_charges_e": {"Ba": 1.34, "Cd": 0.13, "Sb": -1.25, "P": -1.55}, "mean_basin_volumes_Å3": {"Ba": 30.6, "Cd": 27.4, "Sb": 51.8, "P": 36.6}}, "structure": {"cell": {"a": 8.009, "b": 4.708, "c": 9.767, "beta": 105.83}, "sites": [["Ba", "2e", 0.1748, 0.25, 0.3928], ["Ba", "2e", 0.2285, 0.25, 0.9689], ["Cd", "2e", 0.5189, 0.25, 0.7285], ["Sb", "2e", 0.6855, 0.25, 0.306], ["P", "2e", 0.8377, 0.25, 0.8261]], "relaxed_in": "r²SCAN+rVV10", "starting_structure": "a calculated one from the Alexandria database"}, "ground_state": {"method": "r²SCAN+rVV10", "program": "our DFT code", "energy_above_hull_meV_per_atom": 26, "magnetic_order": "none"}, "run_times": {"this_property": ["Our DFT code, r²SCAN+rVV10 single point with Bader charges (10 atoms, 120 k-points): 10 s on 16 vCPUs (Intel Xeon)."]}}